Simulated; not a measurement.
{"formula": "SiS2", "space_group": "P2_1/c", "property": "dielectric response", "method": {"name": "r²SCAN perturbation theory, at 0 K", "program": "dft", "known_error": "In our tests against measurements, in r²SCAN, electronic permittivities of main-group and closed-shell compounds were typically 4% too high (65 crystals), and static ones under 20 were 4% off (85, mostly measured at room temperature)."}, "notes": ["The indices and the reflectance, at normal incidence, hold well below the gap and above the vibrations, and the polarisability is by Clausius and Mossotti's relation. A single permittivity is a mean over directions, and the single index and the reflectance follow from the mean electronic permittivity. The principal indices are listed lowest first, and the birefringence is their spread.", "Tensors have x along a and y in the plane of a and b, and a Born tensor is that of the atom at its site's listed position, with a row for each direction of the field. An element's sites are numbered in the structure's order.", "The listed frequencies are harmonic, at Γ and transverse, with each degenerate set given once. Stability away from Γ wasn't calculated.", "The remaining notes are on the crystal's structure and ground state.", "The gap in r²SCAN is typically 20 to 30% too narrow, by our tests."], "caution": "Some of these results are doubtful; see the notes after them.", "values": {"static_permittivity": 6.06, "electronic_permittivity": 4.46, "ionic_permittivity": 1.6, "refractive_index": 2.11, "principal_refractive_indices": [2.048, 2.131, 2.152], "birefringence": 0.105, "reflectance_below_the_gap": 0.128, "electronic_polarisability_Å3_per_formula_unit": 8.73, "static_permittivity_tensor": [[5.89, 0, -0.43], [0, 6.26, 0], [-0.43, 0, 6.02]], "electronic_permittivity_tensor": [[4.46, 0, -0.21], [0, 4.54, 0], [-0.21, 0, 4.36]], "born_charges_e": [{"site": "Si1", "mean": 2.5, "tensor": [[2.25, 1.07, -0.04], [1.17, 2.83, 0.08], [-0.85, 0.88, 2.42]]}, {"site": "Si2", "mean": 2.56, "tensor": [[2.61, 0.37, -0.66], [1.21, 2.73, 0.15], [-0.73, 0.83, 2.34]]}, {"site": "Si3", "mean": 2.57, "tensor": [[2.74, -1.36, 0.05], [-1.22, 2.67, 0.22], [0.8, 0.81, 2.31]]}, {"site": "S1", "mean": -1.1, "tensor": [[-1.19, 0.53, -0.17], [0.64, -1.42, -0.16], [-0.01, 0.02, -0.69]]}, {"site": "S2", "mean": -1.38, "tensor": [[-1.19, 0.45, -0.58], [0.49, -1.24, 0.57], [-0.63, 0.69, -1.69]]}, {"site": "S3", "mean": -1.1, "tensor": [[-1.24, 0.49, -0.19], [0.62, -1.46, -0.15], [-0.04, 0.04, -0.61]]}, {"site": "S4", "mean": -1.43, "tensor": [[-1.12, -0.21, 0.56], [-0.19, -1.4, 0.6], [0.75, 0.59, -1.77]]}, {"site": "S5", "mean": -1.46, "tensor": [[-1.41, -0.48, 0.8], [-0.52, -1.31, 0.6], [0.64, 0.65, -1.65]]}, {"site": "S6", "mean": -1.17, "tensor": [[-1.45, -0.78, 0.24], [-0.74, -1.39, -0.17], [0.06, 0.02, -0.67]]}], "infrared_active_frequencies_cm-1": [49, 66, 82, 91, 96, 102, 102, 119, 128, 132, 142, 146, 153, 158, 162, 167, 176, 188, 191, 216, 222, 225, 228, 245, 248, 272, 290, 347, 358, 379, 386, 406, 415, 440, 442, 462, 464, 468, 468, 517, 524, 525, 533, 537, 538, 574, 576, 588, 588, 610, 615], "permittivity_that_each_adds": [0.0, 0.0, 0.0, 0.02, 0.0, 0.0, 0.01, 0.0, 0.0, 0.0, 0.0, 0.01, 0.01, 0.0, 0.01, 0.01, 0.01, 0.02, 0.07, 0.05, 0.07, 0.0, 0.0, 0.01, 0.0, 0.01, 0.0, 0.0, 0.0, 0.02, 0.03, 0.0, 0.01, 0.0, 0.0, 0.39, 0.17, 0.24, 0.29, 0.01, 0.01, 0.0, 0.0, 0.0, 0.03, 0.0, 0.0, 0.01, 0.0, 0.03, 0.04], "other_optical_frequencies_cm-1": [65, 70, 76, 87, 99, 102, 110, 115, 119, 119, 124, 125, 131, 135, 152, 152, 170, 172, 174, 192, 193, 203, 229, 237, 245, 251, 270, 274, 293, 300, 359, 378, 399, 402, 415, 420, 435, 437, 444, 445, 466, 469, 471, 518, 521, 537, 544, 545, 566, 567, 579, 583, 599, 607], "highest_polar_longitudinal_frequency_cm-1": 626}, "measured": ["Measured on SiS2 (bulk chain structure of edge-sharing tetrahedra, Ibam): highest zone-centre phonon 630 cm⁻¹ (Raman)."], "structure": {"cell": {"a": 7.39, "b": 7.52, "c": 15.081, "beta": 101.89}, "sites": [["Si", "4e", 0.0591, 0.1406, 0.3365], ["Si", "4e", 0.1966, 0.1294, 0.6645], ["Si", "4e", 0.3653, 0.1295, 0.0009], ["S", "4e", 0.0863, 0.611, 0.9036], ["S", "4e", 0.0894, 0.1276, 0.921], ["S", "4e", 0.2242, 0.6228, 0.2308], ["S", "4e", 0.2554, 0.1409, 0.2495], ["S", "4e", 0.4054, 0.1372, 0.5843], ["S", "4e", 0.4143, 0.6184, 0.5713]], "relaxed_in": "r²SCAN", "starting_structure": "a calculated one from the Materials Project"}, "ground_state": {"method": "r²SCAN", "program": "dft", "energy_above_hull_meV_per_atom": 18, "magnetic_order": "none"}, "notes_on_the_results": {"notes": ["The k-mesh may be coarse for the vibrations. It wasn't refined further, since a small error in their forces would change the static permittivity by under 4%.", "Of the 1.60 that the ions add to the mean permittivity, 0.39 comes from the vibration at 462 cm⁻¹ (kinetic energy 54% Si and 46% S), 0.29 from that at 468 cm⁻¹ (53% Si and 47% S) and 0.24 from that at 468 cm⁻¹ (56% Si and 44% S). The polar vibrations' mean frequency, weighted by what each adds and taken over inverse squares, is 362 cm⁻¹. That leaves out those under 176 cm⁻¹, which together add only 0.07.", "The lowest optical vibration's kinetic energy is 73% S and 27% Si, and the highest one's 64% Si and 36% S.", "The structure's symmetry forbids piezoelectricity.", "The remaining notes are on the crystal's structure and ground state.", "The crystal lies 18 meV per atom above another structure of this formula, one built by analogy with a form of GeS₂, in space group P2_1/c too, whose strongest bonds, judged by their lengths, form layers.", "Another structure of this formula, a measured one (COD 1010272) in space group Ibam, whose strongest bonds, judged by their lengths, form chains, lies 16 meV per atom below the crystal."]}, "run_times": {"this_property": ["r²SCAN DFPT Γ-point phonons, permittivity and Born charges with their ground state (36 atoms, 12 k-points, further k-points of its own for the field's response): 2.0 min on 16 vCPUs (AMD EPYC)."]}}